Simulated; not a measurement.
{"subject": "Diffusion of one P adatom on Fe(100)", "series": ["Adatoms on Fe(100), in which the adatom changes", "P adatoms on metals' bcc (100) faces, in which the substrate's metal changes"], "method": {"RPBE": "Plane-wave PAW in the DFT code, with a cutoff of 420 eV (the middle of a smooth one), 3 × 3 k-points centred on Γ, Gaussian smearing of 0.15 eV extrapolated to zero, and a dipole correction. Spin is collinear, with a free moment. Each site and saddle is converged to 0.03 eV/Å on DFT's own forces, and each saddle's DFT curvature along its path is negative or nearly zero, unless a doubt says otherwise. Forces had an SCF tolerance of 1e-6 eV an atom, which is looser than the default. Each energy had the default, and the program's search for lower electronic states. In a magnetic slab that search keeps the order of the slab's moments.", "r²SCAN+rVV10": "Converged in the same way at its own lattice constant (-0.2%), with a cutoff of 510 eV. Its points began at RPBE's, and it had no search of its own for other sites or paths.", "search": "The learned potential PET-OMat-S v1.0.0, corrected to this case's 9 RPBE points, proposed the structures. From 5 unlike places it found 1 site and traced 2 paths between sites. Exchange with the surface's atoms isn't covered. Every energy here is DFT's, but which sites a saddle joins, and the stability of each point in other directions, rest on that corrected potential.", "left_out": "The energies have no zero-point or thermal part, and no spin–orbit coupling. The cell is neutral, and the surface has no defects but those named."}, "known_errors": ["Against 87 measured barriers on flat faces, mostly of metals, r²SCAN+rVV10's median error is 26% (0.08 eV), more often too high than too low, which misses our mark of 20%. Between cases that share an adatom or a substrate and differ by over 0.1 eV, it has the right order in 169 of 186 pairs, with a mean error of 47% of the mean difference. The measurements have errors too, and those of different laboratories sometimes differ severalfold. On the 67 that all three have, the median errors are 25% in r²SCAN+rVV10, 26% in PBEsol and 19% in RPBE.", "Against 26 measured adsorption energies of metal atoms, nearly all on metals, r²SCAN+rVV10's median error is 26% (0.53 eV; always guessing the measured median gives 15%), and it binds too strongly in 21. That misses our mark of 10%.", "A harder search from other starts, begun on another potential, was made for 24 random cases of this sort. It changed none of 31 barriers by over 0.03 eV, and 2 more had a value in only one of the searches. Rearranged structures are only met by chance, and it met one over 0.1 eV below the usual search's lowest in 1 of those cases. In one its lowest site was 1.6 eV (20%) higher.", "In 15 random cases on flat metals, two more layers with a finer k-mesh and more vacuum changed barriers by a mean of 0.01 eV (2% of their mean size) and at most 0.03 eV, and adsorption energies by a mean of 0.04 eV (1% or less of their mean size) and at most 0.14 eV. In 1 case the larger cell gave no barrier. In one more the two cells' lowest sites were unlike structures, 2.8 eV apart.", "In 11 random cases on flat metals, a wider cell changed barriers by a mean of 0.01 eV (3% of their mean size) and at most 0.07 eV, and adsorption energies by a mean of 0.04 eV (1% of their mean size) and at most 0.11 eV. In one more the two cells' lowest sites were unlike structures, 1.1 eV apart."], "meanings": "An adsorption energy is from the clean slab and the free atom, and is negative where the atom binds. A barrier for hopping is the highest saddle on the lowest route that was found from the adatom's lowest site to a copy of it, less that site's energy. A structure counts as rearranged, and not as a site, if an atom of the slab has left its place, or if the adatom lies over 2 Å below where it would touch the slab from above (by covalent radii).", "energies_eV": {"barrier for hopping, in the easiest direction": {"RPBE": 1.161, "r²SCAN+rVV10": 1.602}, "adsorption energy": {"RPBE": -5.314, "r²SCAN+rVV10": -5.927}}, "rates_per_second": {"about": "At 25, 100, 250 and 400 °C, for crossing one copy of that saddle from the site that its barrier counts from, by transition-state theory with no tunnelling or recrossing. Every method takes RPBE's prefactors, which treat the adatom alone, on a held slab, as a quantum harmonic oscillator. The prefactors haven't been checked against measurements, and an error of 0.1 eV in a barrier changes a rate 49-fold at 25 °C and 5.6-fold at 400 °C.", "hopping, in the easiest direction": {"prefactor": "5.7e12, 5.8e12, 5.8e12, 5.8e12 (from vibrations of 7.2, 7.9 and 7.9 THz at the site, and 6.4 and 12.0 THz across the saddle)", "RPBE": "1.4e-7, 1.2e-3, 3.8e1, 1.2e4", "r²SCAN+rVV10": "4.8e-15, 1.3e-9, 2.1e-3, 5.9e0"}}, "routes_in_RPBE": {"barrier for hopping, in the easiest direction": "Routes of this height span the whole plane. On the corrected potential one of them has 1 move, of 2.9 Å, and advances by (0.0, -2.9) Å."}, "sites_and_saddles_in_RPBE": {"lowest site": {"place": "a fourfold hollow", "nearest_neighbours_A": "4 Fe at 2.32, 1 Fe at 2.48", "height_over_the_clean_slab's_outermost_atom_A": 1.04, "most_displaced_atom_of_the_slab": "Fe, by 0.07 Å", "adatom's_Bader_charge_e": -0.81, "adatom's_Hirshfeld_moment_muB_along_the_top_layer's": 0.03, "change_in_the_work_function_eV": 0.23, "atoms_around_the_adatom_A": "P 0.00 0.00 0.00; Fe 1.47 1.47 -1.02; Fe 1.47 -1.47 -1.02; Fe -1.47 1.47 -1.02; Fe -1.47 -1.47 -1.02; Fe 0.00 0.00 -2.48; Fe 2.87 0.00 -2.46; Fe 0.00 2.87 -2.46; Fe -2.87 0.00 -2.46; Fe 0.00 -2.87 -2.46"}, "saddle of the hop": {"energy_over_the_lowest_site_eV": 1.161, "place": "a bridge", "nearest_neighbours_A": "2 Fe at 2.13, 2 Fe at 2.52", "height_over_the_clean_slab's_outermost_atom_A": 0.8, "most_displaced_atom_of_the_slab": "Fe, by 0.57 Å", "adatom's_Bader_charge_e": -0.66, "adatom's_Hirshfeld_moment_muB_along_the_top_layer's": -0.08, "change_in_the_work_function_eV": 0.19, "adatom's_rough_share_of_the_motion_along_the_path": 0.81, "atoms_around_the_adatom_A": "P 0.00 0.00 0.00; Fe 0.00 2.00 -0.75; Fe 0.00 -2.00 -0.75; Fe 1.36 0.00 -2.12; Fe -1.36 0.00 -2.12; Fe 2.75 1.47 -0.78; Fe 2.76 -1.47 -0.79; Fe -2.76 1.47 -0.78; Fe -2.76 -1.47 -0.78; Fe 0.00 -1.44 -3.68; Fe 0.00 1.44 -3.68; Fe 1.45 2.93 -2.30; Fe 1.45 -2.93 -2.30; Fe -1.46 2.93 -2.30; Fe -1.46 -2.93 -2.30"}}, "clean_surface": {"work_function_eV": {"RPBE": 3.71, "r²SCAN+rVV10": 3.82}, "top_layer's_d_band_centre_from_the_Fermi_level_eV": {"RPBE": {"Fe": -1.15}}, "largest_Hirshfeld_moment_of_an_atom_muB": {"RPBE": 3.12, "r²SCAN+rVV10": 3.29}}, "free_atom": {"moment_muB": {"RPBE": 3.0, "r²SCAN+rVV10": 3.0}}, "run_times": ["r²SCAN+rVV10 relaxation of a bulk metal in the DFT code (1 atoms): 10 s on 8 vCPUs (AMD EPYC).", "r²SCAN+rVV10 relaxation of a clean slab (96 atoms): 678 s on 16 vCPUs (AMD EPYC).", "RPBE relaxation of a bulk metal in the DFT code (1 atoms): 7 s on 8 vCPUs (AMD EPYC).", "RPBE relaxation of a clean slab, 2 runs (96 atoms): 72 to 321 s each on 16 vCPUs (AMD EPYC).", "search for sites and paths on the learned potential PET-OMat-S v1.0.0 (97 atoms): 74 s on 8 vCPUs (Intel Xeon).", "RPBE single points that steer the search in the DFT code, 3 runs (97 atoms): 12 to 23 s each on one H100.", "search for sites and paths on the learned potential PET-OMat-S v1.0.0, corrected to the DFT points so far, 3 runs (97 atoms): 48 to 88 s each on 8 vCPUs (Intel Xeon).", "RPBE points that settle a minimum, and its search for lower states, in the DFT code (97 atoms): 35 s on one H100.", "RPBE points that settle a saddle, and its search for lower states, in the DFT code (97 atoms): 40 s on one H100.", "RPBE single point of a clean slab, with the search for lower states, in the DFT code (96 atoms): 370 s on 16 vCPUs (AMD EPYC).", "RPBE states of a free atom in the DFT code (1 atoms): 13 s on 8 vCPUs (AMD EPYC).", "RPBE single points for the adatom's vibrations in the DFT code, 2 runs (97 atoms): 35 to 39 s each on one H100.", "r²SCAN+rVV10 single point of a clean slab, with the search for lower states, in the DFT code (96 atoms): 722 s on 16 vCPUs (AMD EPYC).", "r²SCAN+rVV10 states of a free atom in the DFT code (1 atoms): 63 s on 8 vCPUs (AMD EPYC).", "r²SCAN+rVV10 points that settle a minimum, and its search for lower states, in the DFT code (97 atoms): 72 s on one H100.", "r²SCAN+rVV10 points that settle a saddle, and its search for lower states, in the DFT code (97 atoms): 60 s on one H100."]}